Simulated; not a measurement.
{"formula": "KLiCeBr5", "space_group": "C2/c", "property": "magnetic ordering temperature, exchange couplings and magnons", "method": {"name": "r²SCAN+U (U = 1 eV on Ce) fit to collinear orders' energies, with a classical Monte Carlo", "program": "The DFT code and UppASD 6.0.2", "known_error": "Our tests had too few crystals with such spins to give its error."}, "notes": ["These values belong to the calculated collinear order, which may well not be the real one, and another order would have others.", "The couplings are from the energies of collinear orders, with the relaxed crystal held. 14 runs were made, in cells of up to 32 atoms. The k-meshes have 8 to 18 points.", "The Curie–Weiss temperature is much rougher than an ordering temperature, and can have the wrong sign where couplings compete.", "With the same couplings, quantum spins S would have mean-field and Curie–Weiss temperatures (S + 1)/S times as large as these classical ones.", "With a U the couplings and magnons may still be too strong. Classical spins order too low, which can hide that in the temperature.", "The remaining notes are on the crystal's structure and ground state.", "In our tests on UO₂, CeO₂ and CeF₃, the gap in r²SCAN+U was about 1 to 3 eV too narrow (against the measured gaps in Chen and Kaltsoyannis, J. Phys. Chem. C 126, 11426, 2022; Lukens et al., Chemical Science, 2023; and Itoh et al., Journal of Luminescence, 2009).", "r²SCAN+U can choose the wrong magnetic order, or give one to a crystal that really has none."], "caution": "Some of these results are doubtful; see the notes after them.", "structure": {"cell": {"a": 9.283, "b": 12.752, "c": 10.605, "beta": 112.54}, "sites": [["K", "4e", 0, 0.3622, 0.25], ["Li", "4e", 0, 0.6893, 0.25], ["Ce", "4a", 0, 0, 0], ["Br", "4e", 0, 0.0995, 0.25], ["Br", "8f", 0.1287, 0.199, 0.6278], ["Br", "8f", 0.1806, 0.4309, 0.9381]], "relaxed_in": "r²SCAN+U (U = 1 eV on Ce)", "starting_structure": "a calculated one from the Alexandria database"}, "values": {"neel_temperature_K": null}, "ground_state": {"method": "r²SCAN+U", "program": "dft", "energy_above_hull_meV_per_atom": 43, "magnetic_order": "antiferromagnetic", "kind_of_order_is_decided_in_this_method": false}, "notes_on_the_results": {"notes": ["Because of the f moments of Ce, none of the figures below is given as a value.", "They are fitted to E = −Σ J e·e over pairs of unit vectors, so a positive J favours parallel spins. There are 6 couplings, out to 9.3 Å, which take in those of longer bonds. Of the couplings, 1 is too small to tell from none, and taken as none. The fit misses the energies by 0.00 meV per spin, where those energies span 0.12 meV per spin. The spins are Ce 1.0 μB, by the orders' net moments. Spin–orbit coupling is left out, and the functional describes the f moments of Ce badly, so what follows may be far from the truth.", "The chief couplings in meV, each with the first atom's number of such neighbours and how their spins lie: Ce–Ce −0.06 (2 at 5.30 Å, opposed), 0.00 (4 at 7.89 Å, parallel), 0.00 (4 at 8.45 Å, opposed), 0.00 (2 at 8.75 Å, opposed).", "All of one atom's couplings add up to: Ce +0.11 meV. In such a sum each counts as positive where it favours this order. In the model, parallel spins lie 0.12 meV per spin above this order, with the structure held.", "Cooled in UppASD, the model ends in another collinear order, 0.01 meV per spin below this order. That gain is 10.3% of the cooled state's energy. In that state the Ce–Ce pairs at 7.89 Å that are parallel in this order have a mean cosine of −1.00, and the Ce–Ce pairs at 8.45 Å that are opposed in this order have a mean cosine of +1.00.", "In a classical Monte Carlo (UppASD) the cooled state orders at 0.16 K, against 0.46 K in mean field. That state isn't the collinear order that was calculated. The Curie–Weiss temperature is −0.50 K for these classical spins.", "The remaining notes are on the crystal's structure and ground state.", "The magnetic order is undecided, since the lowest states are too close to rank with confidence."]}, "run_times": {"this_property": ["r²SCAN+U single point, 13 runs (spin-polarised): from 50 s (16 atoms, 18 k-points) to 3.3 min (32 atoms, 12 k-points) on 16 vCPUs, summing to 22 min.", "r²SCAN+U single point (16 atoms, 18 k-points, spin-polarised): 2.1 min on 4 vCPUs (Intel Xeon).", "UppASD, classical Heisenberg Monte Carlo temperature scan with the model's ground state (2 spins and 12 couplings per cell, supercells of some thousands of spins): 36 s on 16 vCPUs (AMD EPYC).", "Together these used 6.1 vCPU-hours."]}}